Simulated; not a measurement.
{"formula": "PbHgCl4", "space_group": "C2/c", "property": "refractive index and optical absorption", "method": {"name": "r²SCAN+rVV10 by independent particles, moved to HSE06's gap, without excitons, local fields, phonons or spin–orbit coupling", "program": "dft", "known_error": "In our tests on 54 crystals with direct gaps over 1.2 eV, it missed the refractive index measured below the gap by 3% on average, while Abbe numbers were about a quarter too high, and absorption near the edge was often only half the measured."}, "notes": ["If p, d or f levels of Pb and Hg form a band edge, spin–orbit coupling mixes them, which can brighten a weak or forbidden transition, though not one that parity forbids.", "The onsets share the error of HSE06's gap. In our tests on 150 semiconductors to which it gave 1 to 4 eV, HSE06 missed the measured gap by 0.3 eV on average, and was up to about 1 eV too narrow in ionic ones.", "In our tests on five halides of Tl or Pb, HSE06's gap with the coupling was 0.4 to 1.0 eV narrower than the measured one.", "Coordinates of k are in the reciprocal axes of the conventional cell.", "The remaining notes are on the crystal's structure and ground state.", "Without spin–orbit coupling, the gap in r²SCAN+rVV10 of a halide of Tl or Pb is typically about 10% too narrow.", "With spin–orbit coupling a gap in r²SCAN+rVV10 is usually too narrow, so it needn't be nearer the real one than the gap without."], "caution": "Some of these results are doubtful; see the notes after them.", "structure": {"cell": {"a": 9.288, "b": 14.302, "c": 6.691, "beta": 132.94}, "sites": [["Pb", "4e", 0, 0.1391, 0.25], ["Hg", "4e", 0, 0.5982, 0.25], ["Cl", "8f", 0.1672, 0.2869, 0.6555], ["Cl", "8f", 0.2309, 0.0364, 0.7875]], "relaxed_in": "r²SCAN+rVV10", "starting_structure": "a calculated one from the Alexandria database"}, "values": {"refractive_index_at_long_wavelengths": 2.06, "electronic_permittivity": 4.23, "refractive_index_at_589_nm": 2.13, "refractive_index_at_589_nm_by_polarisation": {"along b": 2.1, "at 8° from a": 2.1, "nearly perpendicular to the ab plane": 2.19}, "birefringence_at_long_wavelengths": 0.078, "birefringence_at_589_nm": 0.088, "abbe_number": 19, "onset_of_direct_absorption_at_1_per_μm_eV": 4.11, "onset_above_band_gap_eV": 0.26, "onset_of_direct_absorption_at_10_per_μm_eV": 4.21, "direct_absorption_at_589_nm_per_μm": 0, "efficiency_of_an_ideal_solar_cell_0.5_μm_thick_by_direct_absorption_percent": 0.0}, "ground_state": {"method": "r²SCAN+rVV10", "program": "dft", "energy_above_hull_meV_per_atom": 27, "magnetic_order": "none"}, "notes_on_the_results": {"notes": ["Every transition is moved up by 0.78 eV, which makes the least direct gap 4.02 eV, as in HSE06. The band gap in HSE06 is 3.85 eV, and without phonons nothing is absorbed between the two.", "The transition across r²SCAN+rVV10's least direct gap, at the zone-boundary point k = (0, 1, 0), is forbidden or nearly so: its Kane energy 2|p|²/m is under 0.01 eV. The first transition at that point whose mean Kane energy is 1 eV or more lies 0.16 eV higher.", "The polarisations' onsets lie close together: their spread, from where one reaches 1 per μm to where all do, is 0.07 eV.", "Up to 11 eV, the mean ε₂, smoothed by 0.1 eV, has peaks of 4.1 at 4.9 eV, 7.8 at 6.9 eV and 4.1 at 9.6 eV.", "Spin–orbit coupling, which is left out, narrows the least direct gap by 0.16 eV, and may move the onsets by as much.", "The remaining notes are on the crystal's structure and ground state.", "The crystal's strongest bonds, judged by their lengths, formed layers before its relaxation, and now form a three-dimensional network."]}, "run_times": {"this_property": ["HSE06 single point with band energies (12 atoms, 16 k-points, bands at 6 k-points): 22 s on 16 vCPUs (Intel Xeon).", "r²SCAN+rVV10 single point with independent-particle optics (12 atoms, 48 k-points, 121 bands, k·p interpolation between the k-points): 3.1 min on 4 vCPUs (Intel Xeon).", "r²SCAN+rVV10 single point with independent-particle optics (12 atoms, 48 k-points, 1 k-point for the optics, 26 empty bands): 84 s on 4 vCPUs (Intel Xeon).", "Together these used 24 vCPU-minutes."]}}